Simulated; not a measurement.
{"formula": "BaZn2Sn2O7", "space_group": "I4/mmm", "property": "band gap", "method": {"name": "HSE06, without phonons or spin–orbit coupling, but for the values that name the coupling", "program": "dft", "known_error": "In our tests on 31 oxides and halides of Zn, Cd, Ga, In, Ge, Sn or Sb, HSE06's gap was nearly always narrower than the measured one, by 0.55 eV on average."}, "notes": ["The change that spin–orbit coupling makes to the gap is from HSE06 made self-consistent with it.", "Coordinates of k are in the reciprocal axes of the conventional cell."], "structure": {"cell": {"a": 4.156, "c": 17.29}, "sites": [["Ba", "2a", 0, 0, 0], ["Zn", "4d", 0, 0.5, 0.25], ["Sn", "4e", 0, 0, 0.3831], ["O", "2b", 0, 0, 0.5], ["O", "4e", 0, 0, 0.2649], ["O", "8g", 0, 0.5, 0.1212]], "relaxed_in": "r²SCAN", "starting_structure": "a calculated one from the Alexandria database"}, "values": {"band_gap_eV": 2.84, "gap_type": "indirect", "valence_top_at": "zone-boundary point k = (0.5, 0.5, 0)", "conduction_bottom_at": "Γ", "least_direct_gap_eV": 3.57, "least_direct_gap_at": "Γ", "band_gap_with_spin_orbit_eV": 2.85, "least_direct_gap_with_spin_orbit_eV": 3.54}, "ground_state": {"method": "r²SCAN", "program": "dft", "energy_above_hull_meV_per_atom": 75, "band_gap_eV": 1.83, "band_gap_with_spin_orbit_eV": 1.83, "magnetic_order": "none"}, "run_times": {"this_property": ["HSE06 single point with band energies, 2 runs (12 atoms): 8 s (25 k-points, bands at 1 k-point) and 14 s (64 k-points, bands at 2 k-points) on 16 vCPUs (AMD EPYC).", "HSE06+SOC single point with band energies (12 atoms, 25 k-points, bands at 1 k-point): 36 s on 16 vCPUs (AMD EPYC).", "Together these used 15 vCPU-minutes."]}}